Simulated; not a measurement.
{"formula": "C8H14O10S2", "space_group": "P2_1", "property": "relaxed structure and formation energy", "method": {"name": "r²SCAN+rVV10", "program": "dft", "known_error": "On molecular and organic crystals with hydrogen in our tests, none with a Hubbard U, it put 14 formation energies 0.1 eV per atom below their measured enthalpies, and made volumes 5% too small, on average. Its competing phases and elements may have used any of our builds. Put on one zero, their energies agreed within 0.13 meV per atom in nine of ten, but about one magnetic run in fifty ended in another state."}, "notes": ["The hull is built from a list of measured and predicted phases of these elements, in the same method. Most of those were relaxed by a learned potential and then loosely by DFT, which in a few left the potential's cell as it was.", "The formation energy leaves out zero-point energy, which matters with so much hydrogen.", "The cohesive energy is relative to free atoms, and not to free molecules.", "An organic compound can lie far above the hull and still keep, since its bonds change only over high barriers.", "The groups are judged by their atoms' distances, and leave out bonds to metals.", "A label such as C1 counts that element's sites, in the structure's order.", "The formation energy is relative to graphite, H₂ molecules, O₂ molecules and orthorhombic S₈.", "Our list of phases has no other structure of this formula, so none was compared.", "In a crystal of molecules, the gap in r²SCAN+rVV10 was typically 35 to 45% narrower than by G₀W₀ in our tests."], "structure": {"cell": {"a": 10.111, "b": 5.165, "c": 11.933, "beta": 93.94}, "sites": [["C", "2a", 0.1245, 0, 0.065], ["C", "2a", 0.1378, 0.4143, 0.3643], ["C", "2a", 0.1603, 0.7751, 0.1431], ["C", "2a", 0.2612, 0.6488, 0.7926], ["C", "2a", 0.2776, 0.5627, 0.9137], ["C", "2a", 0.3019, 0.7916, 0.9937], ["C", "2a", 0.3035, 0.7156, 0.1177], ["C", "2a", 0.315, 0.9647, 0.5642], ["H", "2a", 0.0779, 0.2957, 0.4166], ["H", "2a", 0.0934, 0.6144, 0.1189], ["H", "2a", 0.1549, 0.3126, 0.2867], ["H", "2a", 0.1857, 0.4628, 0.931], ["H", "2a", 0.2314, 0.4693, 0.4084], ["H", "2a", 0.1724, 0.7661, 0.7769], ["H", "2a", 0.2212, 0.8618, 0.5659], ["H", "2a", 0.2599, 0.4797, 0.738], ["H", "2a", 0.3065, 0.1631, 0.5935], ["H", "2a", 0.3315, 0.5131, 0.1307], ["H", "2a", 0.3512, 0.9608, 0.4803], ["H", "2a", 0.3934, 0.8898, 0.9757], ["H", "2a", 0.4172, 0.7985, 0.2517], ["H", "2a", 0.4565, 0.4289, 0.8886], ["O", "2a", 0.0455, 0.1705, 0.0785], ["O", "2a", 0.0386, 0.8552, 0.428], ["O", "2a", 0.0705, 0.1365, 0.7377], ["O", "2a", 0.148, 0.8514, 0.2569], ["O", "2a", 0.1973, 0.9858, 0.9767], ["O", "2a", 0.3827, 0.3859, 0.934], ["O", "2a", 0.3761, 0.8117, 0.7716], ["O", "2a", 0.3916, 0.8827, 0.1807], ["O", "2a", 0.4473, 0.4619, 0.3337], ["O", "2a", 0.4465, 0.5425, 0.6155], ["S", "2a", 0.048, 0.6957, 0.3306], ["S", "2a", 0.4348, 0.8064, 0.6527]], "relaxed_in": "r²SCAN+rVV10", "before_relaxation": {"source": "a measured one from the Crystallography Open Database", "space_group": "P2_1", "cell": {"a": 10.277, "b": 5.26, "c": 12.07, "beta": 93.36}, "sites": [["C", "2a", 0.1243, 0, 0.0677], ["C", "2a", 0.1277, 0.4115, 0.358], ["C", "2a", 0.162, 0.7745, 0.1424], ["C", "2a", 0.2621, 0.6754, 0.7935], ["C", "2a", 0.2768, 0.5847, 0.912], ["C", "2a", 0.3009, 0.8024, 0.9935], ["C", "2a", 0.3028, 0.7237, 0.1151], ["C", "2a", 0.3253, 0.9806, 0.5684], ["H", "2a", 0.068, 0.3221, 0.409], ["H", "2a", 0.11, 0.6371, 0.124], ["H", "2a", 0.142, 0.3381, 0.292], ["H", "2a", 0.19, 0.5171, 0.921], ["H", "2a", 0.201, 0.4351, 0.381], ["H", "2a", 0.201, 0.7731, 0.777], ["H", "2a", 0.252, 0.9151, 0.566], ["H", "2a", 0.262, 0.5181, 0.743], ["H", "2a", 0.321, 0.1641, 0.594], ["H", "2a", 0.33, 0.5731, 0.125], ["H", "2a", 0.35, 0.9951, 0.496], ["H", "2a", 0.375, 0.9011, 0.979], ["H", "2a", 0.399, 0.8031, 0.231], ["H", "2a", 0.44, 0.4511, 0.892], ["O", "2a", 0.0459, 0.1625, 0.0829], ["O", "2a", 0.0525, 0.8524, 0.4291], ["O", "2a", 0.0677, 0.1665, 0.7334], ["O", "2a", 0.1528, 0.8465, 0.2571], ["O", "2a", 0.1964, 0.992, 0.9793], ["O", "2a", 0.3792, 0.4058, 0.9296], ["O", "2a", 0.3788, 0.8264, 0.7728], ["O", "2a", 0.3887, 0.8908, 0.1768], ["O", "2a", 0.4439, 0.4633, 0.3304], ["O", "2a", 0.4474, 0.5591, 0.6202], ["S", "2a", 0.0521, 0.702, 0.3304], ["S", "2a", 0.4384, 0.8172, 0.6562]]}}, "values": {"formation_energy_eV_per_atom": -0.619, "energy_above_hull_meV_per_atom": 223, "cohesive_energy_eV_per_atom": 4.41, "band_gap_eV": 4.94, "gap_is_direct": false, "least_direct_gap_eV": 5.05, "density_g_per_cm3": 1.79, "volume_Å3_per_atom": 9.14, "magnetic_order": "none", "covalent_groups_of_non_metals_per_formula_unit": {"C8H14O10S2": 1}, "dimensions_of_bonding": 0, "is_polar": true, "nearest_neighbours_Å": {"H–O": 0.97, "C–H": 1.09, "C–O": 1.21, "O–S": 1.43}, "neighbours": {"C1": "2 O at 1.21 and 1.33 Å (124° apart) and 1 C at 1.52 Å", "C2 and C8": "3 H at 1.09 Å and 1 S at 1.75 Å", "C3, C5, C6 and C7": "1 H at 1.09 to 1.10 Å, 1 O at 1.41 to 1.46 Å and 2 C at 1.51 to 1.53 Å", "C4": "2 H at 1.09 Å (112° apart), 1 O at 1.47 Å and 1 C at 1.51 Å (O–C–C 107°)", "H1, H2, H3, H4, H5, H6, H7, H8, H9, H10, H11 and H12": "1 C at 1.09 to 1.10 Å", "H13": "1 O at 0.97 Å, facing 1 O at 2.01 Å (O–H···O 147°)", "H14": "1 O at 0.98 Å, facing 1 O at 1.81 Å (O–H···O 158°)", "O1": "1 C at 1.21 Å", "O2, O3, O9 and O10": "1 S at 1.43 to 1.44 Å", "O4 and O7": "1 C at 1.43 to 1.47 Å and 1 S at 1.58 to 1.60 Å (C–O–S 119 to 120°)", "O5": "2 C at 1.33 and 1.46 Å (111° apart)", "O6 and O8": "1 H at 0.97 to 0.98 Å and 1 C at 1.41 to 1.42 Å", "S1 and S2": "3 O at 1.43 to 1.60 Å and 1 C at 1.75 Å"}, "lowest_mixture_of_other_formulas": [{"formula": "H2O", "space_group": "R-3", "share_of_atoms": 0.618, "formation_energy_eV_per_atom": -1.067, "structure_is_from": "the Materials Project"}, {"formula": "C", "share_of_atoms": 0.191}, {"formula": "CO2", "space_group": "Pa-3", "share_of_atoms": 0.132, "formation_energy_eV_per_atom": -1.384, "structure_is_from": "the Materials Project"}, {"formula": "S", "share_of_atoms": 0.059}], "energy_above_that_mixture_meV_per_atom": 223}, "measured": ["The calculation began from the structure of COD 2009750 (Acta Crystallographica C, 1994, doi:10.1107/S0108270193010224)."], "notes_on_the_results": {"notes": ["DFT reaches this structure both by itself and after a learned potential has taken the relaxation's first steps. No distortion of lower symmetry was looked for, except any that an order of spins or orbitals brings, so the crystal may be unstable against one.", "The strongest bonds, judged by their lengths, form separate C₈H₁₄O₁₀S₂ groups, and the shortest contact between those is H–O at 1.81 Å. Between atoms other than H it is O–O at 2.74 Å.", "No moments survive from a start with parallel spins.", "The band gap is indirect, from the zone-boundary point k = (0.5, 0, 0) to a point near k = (0.47, 0.43, −0.51). The least direct gap lies at a point near k = (0.46, 0.37, −0.5). Here k is in the reciprocal axes of the conventional cell."]}, "run_times": {"relaxation_and_ground_state": ["The learned potential PET-MAD, first guess at the structure, which DFT may not use (68 atoms): 52 s on 4 vCPUs (AMD EPYC).", "r²SCAN+rVV10 single point, 2 runs (68 atoms, 16 k-points, spin-polarised): 24 to 33 s each on 16 vCPUs (Intel Xeon).", "r²SCAN+rVV10 relaxation, 4 runs (68 atoms): from 20 s (72 k-points, 2 steps) to 66 s (16 k-points, 12 steps) on 16 vCPUs, summing to 2.4 min.", "r²SCAN+rVV10 single point with band energies, 3 runs (68 atoms, 16 k-points): from 39 s (bands at 15 k-points) to 89 s (bands at 56 k-points) on 16 vCPUs (Intel Xeon), summing to 2.8 min.", "Together these used 1.7 vCPU-hours."]}}